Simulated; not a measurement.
{"formula": "K2PtS2", "space_group": "Immm", "property": "relaxed structure and formation energy", "method": {"name": "r²SCAN", "program": "our DFT code", "known_error": "On compounds other than oxides and halides in our tests, it missed measured formation enthalpies by 0.06 eV per atom and volumes by 1.6% on average. Its competing phases and elements may have used any of our builds. Put on one zero, their energies agreed within 0.13 meV per atom in nine of ten, but about one magnetic run in fifty ended in another state."}, "notes": ["A learned potential took the relaxation's first steps, and DFT finished it. No distortion of lower symmetry was looked for, except any that an order of spins or orbitals brings, so the crystal may be unstable against one.", "The values with spin–orbit coupling rest on a further run, with no atom moved. All the others leave it out. In our tests on six compounds, our DFT code and VASP differed by 0.01 eV per atom on average in the coupling's effect on the formation energy.", "The hull is built from a list of measured and predicted phases of these elements, in the same method. Most of those were relaxed by a learned potential and then loosely by DFT, which in a few left the potential's cell as it was.", "In our tests the cohesive energies of 22 transition metals missed by 0.4 eV per atom on average, and a compound carries its elements' errors in proportion.", "The formation energy is relative to bcc K, fcc Pt and orthorhombic S₈.", "The gap in r²SCAN is typically 20 to 30% too narrow, by our tests."], "values": {"formation_energy_eV_per_atom": -1.122, "energy_above_hull_meV_per_atom": 0, "cohesive_energy_eV_per_atom": 3.78, "band_gap_eV": 1.49, "gap_is_direct": false, "least_direct_gap_eV": 2.14, "density_g_per_cm3": 4.64, "volume_Å3_per_atom": 24.16, "magnetic_order": "none", "formation_energy_with_spin_orbit_eV_per_atom": -1.111, "band_gap_with_spin_orbit_eV": 1.49, "least_direct_gap_with_spin_orbit_eV": 2.05, "dimensions_of_bonding": 3, "is_polar": false, "nearest_neighbours_Å": {"Pt–S": 2.37, "K–S": 3.26}, "neighbours": {"K": "6 S (4 at 3.26 and 2 at 3.27 Å)", "Pt": "4 S at 2.37 Å [PtS₄ square, angles 81 to 99°]", "S": "2 Pt at 2.37 Å (99° apart) and 6 K (4 at 3.26 and 2 at 3.27 Å)"}, "shortest_distances_of_other_pairs_Å": {"K–Pt": 3.41, "K–K": 3.62, "Pt–Pt": 3.62}, "lowest_mixture_of_other_formulas": [{"formula": "K3Pt2S4", "space_group": "Cmcm", "share_of_atoms": 0.72, "formation_energy_eV_per_atom": -0.989, "structure_is_from": "OQMD"}, {"formula": "K2S", "space_group": "Fm-3m", "share_of_atoms": 0.24, "formation_energy_eV_per_atom": -1.264, "structure_is_from": "the Materials Project"}, {"formula": "Pt", "share_of_atoms": 0.04}], "energy_above_that_mixture_meV_per_atom": -107}, "measured": ["Measured at an unlisted temperature: a = 3.590 Å, b = 7.080 Å and c = 9.370 Å (Bronger and Günther, Journal of the Less-Common Metals 27, 73, 1972; COD 1534323). The relaxed volume is 1.5% larger. In the measured cell, the relaxed fractional coordinates put every atom within 0.01 Å of its measured place.", "Measured: volume 23.82 Å³/atom (diffraction)."], "structure": {"cell": {"a": 3.617, "b": 7.106, "c": 9.402}, "sites": [["K", "4i", 0, 0, 0.3069], ["Pt", "2b", 0, 0.5, 0.5], ["S", "4g", 0, 0.2163, 0]], "relaxed_in": "r²SCAN", "before_relaxation": {"source": "a measured one from the Crystallography Open Database", "space_group": "Immm", "cell": {"a": 3.59, "b": 7.08, "c": 9.37}, "sites": [["K", "4i", 0, 0, 0.308], ["Pt", "2b", 0, 0.5, 0.5], ["S", "4g", 0, 0.216, 0]]}}, "notes_on_the_results": {"notes": ["Through its 4 S, Pt shares edges with 2 Pt. That count leaves out K.", "An estimate puts this formula's other structure higher. It rests on a stored DFT result in VASP's r²SCAN+D3, shifted by a fit to the scale of our DFT code's r²SCAN. Only the shift depends on a structure that a learned potential relaxed. The nearest is in space group Cmc2_1, and is estimated to lie about 20 meV per atom higher.", "The relaxed crystal is itself among the listed phases, one from the Materials Project, and the Materials Project or the COD lists a sample in its space group.", "No moments survive from a start with parallel spins.", "The band gap is indirect, from the zone-boundary point k = (0, 0, 1) to a point near k = (0.26, 0.5, 0). The least direct gap lies at a point near k = (0.2, 0.46, 0.06). Here k is in the reciprocal axes of the conventional cell."]}, "run_times": {"relaxation_and_ground_state": ["Our DFT code, r²SCAN single point, 3 runs (5 atoms): from 3 s (72 k-points) to 5 s (320 k-points) on 4 vCPUs (AMD EPYC), summing to 13 s.", "Our DFT code, r²SCAN relaxation (5 atoms, 80 k-points, 6 steps): 6 s on 4 vCPUs (AMD EPYC).", "Our DFT code, r²SCAN single point with band energies, 2 runs (5 atoms, 80 k-points): 4 s (bands at 37 k-points) and 8 s (bands at 102 k-points) on 4 vCPUs (AMD EPYC).", "Our DFT code, r²SCAN+SOC single point with band energies (5 atoms, 72 k-points, bands at 12 k-points): 9 s on 4 vCPUs (AMD EPYC).", "Together these used 2.7 vCPU-minutes."]}}